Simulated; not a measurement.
{"formula": "Y6AsSe5", "space_group": "C2/m", "property": "relaxed structure and formation energy", "method": {"name": "r²SCAN", "program": "dft", "known_error": "On compounds other than oxides and halides in our tests, it missed measured formation enthalpies by 0.06 eV per atom and volumes by 1.6% on average. Its competing phases and elements may have used any of our builds. Put on one zero, their energies agreed within 0.13 meV per atom in nine of ten, but about one magnetic run in fifty ended in another state."}, "notes": ["A learned potential took the relaxation's first steps, and DFT finished it. No distortion of lower symmetry was looked for, except any that an order of spins or orbitals brings, so the crystal may be unstable against one.", "The hull is built from a list of measured and predicted phases of these elements, in the same method. Most of those were relaxed by a learned potential and then loosely by DFT, which in a few left the potential's cell as it was.", "In our tests the cohesive energies of 22 transition metals missed by 0.4 eV per atom on average, and a compound carries its elements' errors in proportion.", "The states at the Fermi level are averaged over about 0.1 eV.", "A label such as Y1 counts that element's sites, in the structure's order.", "The formation energy is relative to hcp Y (ferromagnetic in r²SCAN, unlike the real metal; the moments lower that metal by about 40 meV per Y atom), black As (not its usual form) and trigonal Se.", "Our list of phases has no other structure of this formula, so none was compared."], "structure": {"cell": {"a": 7.066, "b": 12.261, "c": 7.08, "beta": 109.43}, "sites": [["Y", "4i", 0.244, 0, 0.7583], ["Y", "8j", 0.2425, 0.1616, 0.241], ["As", "2a", 0, 0, 0], ["Se", "2d", 0, 0.5, 0.5], ["Se", "4g", 0, 0.3333, 0], ["Se", "4h", 0, 0.1693, 0.5]], "relaxed_in": "r²SCAN", "before_relaxation": {"source": "a calculated one from the Alexandria database", "space_group": "C2/m", "cell": {"a": 7.086, "b": 12.285, "c": 7.1, "beta": 109.39}, "sites": [["Y", "4i", 0.2436, 0, 0.7556], ["Y", "8j", 0.2437, 0.1622, 0.2435], ["As", "2a", 0, 0, 0], ["Se", "2d", 0, 0.5, 0.5], ["Se", "4g", 0, 0.3334, 0], ["Se", "4h", 0, 0.1693, 0.5]]}}, "values": {"formation_energy_eV_per_atom": -2.01, "energy_above_hull_meV_per_atom": 0, "cohesive_energy_eV_per_atom": 5.36, "band_gap_eV": 0.0, "states_at_fermi_level_per_eV_per_atom": 0.42, "unenhanced_sommerfeld_coefficient_mJ_per_K2_per_mol_of_atoms": 1.0, "density_g_per_cm3": 5.76, "volume_Å3_per_atom": 24.1, "magnetic_order": "none", "dimensions_of_bonding": 3, "is_polar": false, "nearest_neighbours_Å": {"Y–As": 2.8, "Y–Se": 2.88}, "neighbours": {"Y1": "1 As at 2.80 Å and 5 Se (2 at 2.88, 2 at 2.92 and 1 at 2.97 Å) [YAsSe₅ octahedron]", "Y2": "1 As at 2.80 Å and 5 Se at 2.88 to 2.96 Å [YAsSe₅ octahedron]", "As": "6 Y at 2.80 Å", "Se1": "6 Y (4 at 2.89 and 2 at 2.97 Å)", "Se2": "6 Y (4 at 2.88 and 2 at 2.89 Å)", "Se3": "6 Y (2 at 2.90, 2 at 2.92 and 2 at 2.96 Å)"}, "shortest_distances_of_other_pairs_Å": {"Y–Y": 3.95}, "lowest_mixture_of_other_formulas": [{"formula": "Y4AsSe3", "space_group": "Cmmm", "share_of_atoms": 0.667, "formation_energy_eV_per_atom": -2.005, "structure_is_from": "Alexandria"}, {"formula": "YSe", "space_group": "Fm-3m", "share_of_atoms": 0.333, "formation_energy_eV_per_atom": -2.008, "structure_is_from": "the Materials Project"}], "energy_above_that_mixture_meV_per_atom": -4}, "notes_on_the_results": {"notes": ["Through its 1 As and 5 Se, each Y shares edges with 12 Y, and corners with 6 Y (Y–As/Se–Y 176 to 180°).", "The relaxed crystal is itself among the listed phases, one from Alexandria.", "No lower state came from starting with parallel spins."]}, "run_times": {"relaxation_and_ground_state": ["The learned potential PET-MAD, first guess at the structure, which DFT may not use (12 atoms): 14 s on 4 vCPUs (AMD EPYC).", "r²SCAN single point, 2 runs (12 atoms): 15 s (5×5×5 k-mesh, light settings) and 17 s (32 k-points, spin-polarised) on 4 vCPUs (AMD EPYC).", "r²SCAN single point, 3 runs (12 atoms): from 10 s (5×5×5 k-mesh, spin-polarised, light settings) to 14 s (288 k-points) on 16 vCPUs (AMD EPYC), summing to 35 s.", "r²SCAN relaxation, 2 runs (12 atoms): 14 s (135 k-points, 5 steps) and 22 s (288 k-points, 4 steps) on 16 vCPUs (AMD EPYC).", "r²SCAN single point with band energies (12 atoms, 180 k-points, bands at 222 k-points): 20 s on 16 vCPUs (AMD EPYC).", "Together these used 27 vCPU-minutes."]}}